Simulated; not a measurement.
{"formula": "La4AlSbN", "space_group": "Cmcm", "property": "Mössbauer parameters", "of": {"nucleus": "121Sb"}, "method": {"name": "r²SCAN+rVV10", "program": "dft", "known_error": "In our tests its isomer shifts missed 16 measured ones by 0.5 mm/s on average, and its quadrupole couplings missed 83 measured ones of various elements, three of them Sb's, by 10% in the median."}, "notes": ["The parameters are for atoms at rest. Velocities are for the γ ray of 37.13 keV. The coupling is eQVzz, for the ground level's tabulated quadrupole moment Q of −543 mb (Stone, IAEA, INDC(NDS)-0833, 2021).", "The hyperfine field rests on the calculated magnetic order, leaves out its orbital and dipolar parts, and isn't given as a value. At Sb in Pd₂MnSb it was 15% too large (Phys. Rev. C 13, OSTI 7362589).", "The isomer shift is against InSb, from the density at the nucleus by a straight line that is fitted to the measured shifts of 16 sites. In our tests that line put InSb itself at +0.47 mm/s, and not at zero. How well it ranks similar crystals hasn't been tested.", "Spin–orbit coupling is left out, which can move the gradients at and beside Sb. In our tests it moved some heavy elements' by next to nothing, and Bi's in Bi₂Se₃ by over half.", "The gradients are those of the magnetic state, whose order, uneven filling of the orbitals or slight distortion can give a site a gradient or an asymmetry that the structure's symmetry forbids."], "caution": "The crystal's structure or ground state is in some doubt; see the notes after the results.", "structure": {"cell": {"a": 6.984, "b": 16.699, "c": 7.002}, "sites": [["La", "4c", 0, 0.0815, 0.25], ["La", "4c", 0, 0.4148, 0.25], ["La", "8d", 0.25, 0.25, 0], ["Al", "4c", 0, 0.8859, 0.25], ["Sb", "4c", 0, 0.6091, 0.25], ["N", "4c", 0, 0.2366, 0.25]], "relaxed_in": "r²SCAN+rVV10", "starting_structure": "a calculated one from the Alexandria database"}, "values": {"sites": {"Sb": {"isomer_shift_mm_per_s": 1.42, "quadrupole_coupling_mm_per_s": 3.53, "Vzz_1e21_V_per_m2": -8.04, "asymmetry": 0.37, "Vzz_axis": "along b (towards a neighbouring La)", "contact_hyperfine_field_T": null}}}, "ground_state": {"method": "r²SCAN+rVV10", "program": "dft", "energy_above_hull_meV_per_atom": 100, "magnetic_order": "ferromagnetic", "kind_of_order_is_decided_in_this_method": false}, "notes_on_the_results": {"notes": ["At Sb the calculation gives a contact hyperfine field of −2.3 T, counted as positive along the crystal's net spin moment.", "By Löwdin's projections, Sb's valence shell holds 1.53 s and 3.85 p electrons, of which the p orbital along the axis of Vzz holds 1.30 electrons, and the two across it 1.27 each on average. These counts move charge from anions to cations, so they compare only between sites with like neighbours, and to about 0.03 electron. In our tests an imbalance of under 0.2 electron followed the gradient poorly. In a few test crystals an s electron was worth about −19 mm/s of shift, and a p electron +1.", "The remaining notes are on the crystal's structure and ground state.", "Started from a learned potential's guess instead, DFT relaxes the crystal into another form, with space group Cmcm and 29.37 Å³ per atom, which is 8 meV per atom lower, and which the energy above the hull doesn't count.", "The magnetic order is undecided, since a rougher run with opposed spins, which are slight within the atomic spheres, ended near or below parallel spins and wasn't followed up. DFT often gives a metal weak moments that the real one lacks, so this one's may not be real."]}, "run_times": {"this_property": ["r²SCAN+rVV10 single point with electric field gradients, 2 runs (14 atoms, spin-polarised): 30 s (200 k-points) and 79 s (480 k-points) on 16 vCPUs (AMD EPYC).", "r²SCAN+rVV10 single point (14 atoms, 200 k-points, spin-polarised): 43 s on 16 vCPUs (AMD EPYC).", "Together these used 41 vCPU-minutes."]}}